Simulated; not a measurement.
{"formula": "Ag2MgSnTe4", "space_group": "I-42m", "property": "Seebeck coefficient against doping and temperature", "of": {"carriers": "holes"}, "method": {"name": "Boltzmann equation at a constant relaxation time, on HSE06's bands with spin–orbit coupling, as our own script fitted them to its levels and r²SCAN's", "program": "The DFT code and BoltzTraP2 26.3.1", "known_error": "In our tests on 16 doped crystals with gaps under 1 eV in r²SCAN, it missed 66 measured coefficients by 20 μV/K in the median, and nine in ten by under 70."}, "notes": ["BoltzTraP2 interpolated the bands from 148 k-points that symmetry leaves distinct, and misses further points near the edges by about 1 meV.", "Each mass is that of one parabolic band with as many holes and the same conductivity or Seebeck coefficient. Those are of the holes alone, and count the undoped crystal's own among them.", "The values without an axis are for grains of all orientations side by side.", "While one sign of carrier conducts, the coefficient depends on how the relaxation time changes with energy, and not on its length. The second set of values has scattering in proportion to the density of states, which in doped crystals missed measurements by more, nearly always falling short, and sometimes had the wrong sign.", "Doping only moves the Fermi level in the static crystal's bands, which is crude at 10²¹ per cm³. Phonon drag and polarons are left out, and whether the crystal can be so doped or so heated isn't calculated.", "The remaining notes are on the crystal's structure and ground state.", "The ground state's two gaps alone don't show whether spin–orbit coupling has inverted the bands.", "r²SCAN+rVV10 puts Cu's and Ag's filled d levels too high, so such a compound's gap is typically 0.6 to 1.1 eV too narrow, and can close.", "With spin–orbit coupling a gap in r²SCAN+rVV10 is usually too narrow, unless the bands are inverted, so it needn't be nearer the real one than the gap without."], "caution": "Some of these results are doubtful; see the notes after them.", "structure": {"cell": {"a": 6.396, "c": 12.93}, "sites": [["Ag", "4d", 0, 0.5, 0.25], ["Mg", "2a", 0, 0, 0], ["Sn", "2b", 0, 0, 0.5], ["Te", "8i", 0.2478, 0.2478, 0.3726]], "relaxed_in": "r²SCAN+rVV10", "starting_structure": "a calculated one, made by putting other elements into a structure from the Materials Project or the Crystallography Open Database and relaxing it with the learned potential PET-OMat"}, "values": {"net_doping_per_cm3": [1e+18, 1e+19, 1e+20, 1e+21], "seebeck_coefficient_microvolt_per_K": {"300 K": [410, 236, 106, 34], "600 K": [546, 355, 181, 72], "900 K": [250, 417, 239, 104]}, "seebeck_coefficient_with_scattering_by_density_of_states_microvolt_per_K": {"300 K": [283, 121, 59, 4], "600 K": [412, 244, 106, 11], "900 K": [-226, 276, 149, 26]}, "seebeck_coefficient_by_axis_microvolt_per_K": {"a": {"300 K": [400, 228, 106, 36], "600 K": [543, 352, 181, 77], "900 K": [230, 418, 242, 112]}, "c": {"300 K": [437, 254, 107, 31], "600 K": [553, 360, 180, 61], "900 K": [296, 415, 233, 87]}}, "conductivity_over_relaxation_time_1e18_per_ohm_m_s": {"300 K": [0.058, 0.53, 4.8, 39], "600 K": [0.049, 0.49, 4.7, 38], "900 K": [0.079, 0.46, 4.4, 36]}, "conductivity_over_relaxation_time_by_axis_1e18_per_ohm_m_s": {"a": {"300 K": [0.063, 0.56, 4.9, 40], "600 K": [0.051, 0.5, 4.7, 40], "900 K": [0.083, 0.47, 4.5, 39]}, "c": {"300 K": [0.047, 0.47, 4.7, 37], "600 K": [0.046, 0.46, 4.5, 35], "900 K": [0.072, 0.43, 4.2, 32]}}, "undoped_seebeck_coefficient_microvolt_per_K": {"600 K": -294, "900 K": -148}, "undoped_seebeck_coefficient_with_scattering_by_density_of_states_microvolt_per_K": {"600 K": -525, "900 K": -340}, "undoped_seebeck_coefficient_by_axis_microvolt_per_K": {"a": {"600 K": -303, "900 K": -175}, "c": {"600 K": -274, "900 K": -81}}, "undoped_conductivity_over_relaxation_time_1e18_per_ohm_m_s": {"600 K": 0.0048, "900 K": 0.076}, "undoped_conductivity_over_relaxation_time_by_axis_1e18_per_ohm_m_s": {"a": {"600 K": 0.005, "900 K": 0.082}, "c": {"600 K": 0.0044, "900 K": 0.065}}, "undoped_carriers_of_each_sign_per_cm3": {"600 K": 2.5e+16, "900 K": 5.6e+17}, "fermi_level_below_the_valence_band_top_eV": {"300 K": [-0.05, 0.02, 0.12, 0.39], "600 K": [-0.17, -0.05, 0.1, 0.38], "900 K": [-0.31, -0.15, 0.05, 0.35]}, "conductivity_mass_in_electron_masses": {"300 K": [0.49, 0.53, 0.58, 0.72], "600 K": [0.57, 0.58, 0.6, 0.74], "900 K": [0.62, 0.62, 0.64, 0.78]}, "seebeck_mass_in_electron_masses": {"300 K": [0.52, 0.6, 0.84, 1.2], "600 K": [0.77, 0.79, 0.87, 1.2], "900 K": [0.9, 0.91, 0.96, 1.3]}, "highest_power_factor_over_relaxation_time_1e10_W_per_m_K2_s": {"300 K": 5.5, "600 K": 20, "900 K": 40}, "doping_at_that_power_factor_per_cm3": {"300 K": 1e+20, "600 K": 1e+21, "900 K": 1e+21}, "seebeck_coefficient_at_that_power_factor_microvolt_per_K": {"300 K": 104, "600 K": 72, "900 K": 104}, "with_a_coefficient_of_at_least_100_microvolt_per_K": {"highest_power_factor_over_relaxation_time_1e10_W_per_m_K2_s": {"600 K": 18}, "doping_at_that_power_factor_per_cm3": {"600 K": 4e+20}, "seebeck_coefficient_at_that_power_factor_microvolt_per_K": {"600 K": 100}}, "gap_of_these_bands_eV": 0.64}, "ground_state": {"method": "r²SCAN+rVV10", "program": "dft", "energy_above_hull_meV_per_atom": 42, "magnetic_order": "none"}, "notes_on_the_results": {"notes": ["The bands are r²SCAN's, corrected by a fit to HSE06's own levels at 35 k-points. Near the edges the fit misses a point that is left out of it by about 4 meV, on average.", "The bands have a gap of 0.64 eV, against a gap of 0.24 eV in r²SCAN with spin–orbit coupling.", "Within 0.3 eV of their top, the valence bands have maxima at Γ (one valley) and at Γ (one valley, 0.09 eV lower).", "The undoped crystal's own electrons and holes change the coefficient by 10 μV/K or more up to 10¹⁸ per cm³ at 900 K, and the second set's often at heavier doping and lower temperature too. Those values hang on the gap, and on giving electrons and holes the same relaxation time.", "The undoped values hang on the gap, and the coefficient above all on the assumption that electrons and holes have the same relaxation time. At 600 K they hold only for a perfect crystal, since a real one's defects can outnumber so few carriers. At 300 K the gap is too wide for the sums to give them.", "The highest power factor is sought among the dopings of 10¹⁷ to 10²¹ per cm³ that give the coefficient the carriers' own sign, and leave the Fermi level within 0.5 eV of the gap. At 600 and 900 K it is still rising at one of those limits. At 600 K its coefficient is under 100 μV/K in size, so the carriers' own conduction of heat would leave a poor thermoelectric.", "The remaining notes are on the crystal's structure and ground state.", "Another structure of this formula, one from Alexandria in space group I-4, lies 8 meV per atom below the crystal."]}, "run_times": {"this_property": ["r²SCAN single point, 2 runs (8 atoms): 8 s (32 k-points) and 11 s (147 k-points) on 4 vCPUs (AMD EPYC).", "r²SCAN single point with band energies, 2 runs (8 atoms, 5×5×5 k-mesh): 11 s (bands at 3 k-points) and 21 s (bands at 61 k-points) on 4 vCPUs (AMD EPYC).", "r²SCAN+SOC single point with band energies, 5 runs (8 atoms, 75 k-points): from 14 s (bands at 20 k-points) to 38 s (bands at 83 k-points) on 16 vCPUs, summing to 2.2 min.", "r²SCAN+SOC single point with band energies (8 atoms, 75 k-points, bands at 5 k-points): 27 s on 4 vCPUs (Intel Xeon 6975P-C).", "Gaussian-process model of a hybrid's correction to the bands, 3 runs: 1 s each on 4 vCPUs (Intel Xeon), summing to 3 s.", "HSE06+SOC single point with band energies, 2 runs (8 atoms, 16 k-points, light settings): 1.9 min (bands at 12 k-points) and 3.0 min (bands at 18 k-points) on 16 vCPUs.", "BoltzTraP2, band interpolation and Boltzmann transport (8 atoms, 8 bands, 148 irreducible k-points): 5 s on 4 vCPUs (Intel Xeon).", "BoltzTraP2, band interpolation and search for valleys (8 atoms, 8 bands, 148 irreducible k-points): 6 s on 4 vCPUs (Intel Xeon).", "Together these used 2.0 vCPU-hours."]}}